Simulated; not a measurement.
{"formula": "Hf2Pt2GaSb", "space_group": "I-42d", "property": "electric field gradients and quadrupole couplings", "method": {"name": "r²SCAN", "program": "dft", "known_error": "In our tests on 74 crystals, 83 quadrupole couplings of various elements lay typically 10% from the measured ones, and within 25% four times in five, though small ones can be far off."}, "notes": ["The gradients are for atoms at rest. Vzz is the tensor's principal value of largest size. A coupling is the size of eQVzz/h, for the isotope's tabulated quadrupole moment Q (Stone, IAEA, INDC(NDS)-0833, 2021).", "Spin–orbit coupling is left out, which can move the gradients at and beside Hf, Pt and Sb. In our tests it moved some heavy elements' by next to nothing, and Bi's in Bi₂Se₃ by over half.", "The remaining notes are on the crystal's structure and ground state.", "In an intermetallic compound, boride, carbide or silicide of a transition metal, the gap in r²SCAN can be too wide as well as too narrow.", "With spin–orbit coupling a gap in r²SCAN is usually too narrow, so it needn't be nearer the real one than the gap without."], "caution": "Some of these results are doubtful; see the notes after them.", "structure": {"cell": {"a": 6.26, "c": 12.493}, "sites": [["Hf", "8c", 0, 0, 0.2443], ["Pt", "8d", 0.245, 0.25, 0.125], ["Ga", "4a", 0, 0, 0], ["Sb", "4b", 0, 0, 0.5]], "relaxed_in": "r²SCAN", "starting_structure": "a calculated one from the Open Quantum Materials Database"}, "values": {"sites": {"Hf": {"Vzz_1e21_V_per_m2": -7.32, "asymmetry": 0.97, "isotope": "177Hf", "quadrupole_coupling_size_MHz": 597, "highest_NQR_line_MHz": 115}, "Pt": {"Vzz_1e21_V_per_m2": null}, "Ga": {"Vzz_1e21_V_per_m2": -0.79, "asymmetry": 0.0, "isotope": "69Ga", "quadrupole_coupling_size_MHz": 3.26, "highest_NQR_line_MHz": 1.63}, "Sb": {"Vzz_1e21_V_per_m2": 1.63, "asymmetry": 0.0, "Vzz_axis": "along c", "isotope": "121Sb", "quadrupole_coupling_size_MHz": 21.4, "highest_NQR_line_MHz": 6.42}}}, "ground_state": {"method": "r²SCAN", "program": "dft", "energy_above_hull_meV_per_atom": 0, "magnetic_order": "none"}, "notes_on_the_results": {"notes": ["In 10²¹ V/m², Vzz comes out as −17.0 (asymmetry 0.79) at Pt. That isn't given as a value, since it's what is left of large parts that cancel, on which our codes have disagreed.", "By Löwdin's projections, Sb's p orbital along the axis of Vzz holds 1.23 electrons, and the two across it 1.23 each on average. These counts move charge from anions to cations, so they compare only between sites with like neighbours, and to about 0.03 electron. In our tests an imbalance of under 0.2 electron followed the gradient poorly.", "Where the asymmetry is near 1, Vzz's sign and axis say little."]}, "run_times": {"this_property": ["r²SCAN single point with electric field gradients (12 atoms, 147 k-points): 51 s on 4 vCPUs (AMD EPYC).", "r²SCAN single point (12 atoms, 147 k-points): 63 s on 4 vCPUs (AMD EPYC).", "Together these used 7.6 vCPU-minutes."]}}